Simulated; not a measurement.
{"formula": "TiF4", "space_group": "C2/c", "property": "spin–orbit splittings at the band edges", "method": {"name": "r²SCAN with spin–orbit coupling", "program": "dft", "known_error": "In our tests on 11 semiconductors with no atom heavier than tellurium, r²SCAN's split-off energies were typically 5% under the measured ones (in Carrier and Wei, arXiv:cond-mat/0403409), while its gaps are usually too narrow, and its spin splittings have had only one test against measurement (Sakano et al., arXiv:1205.3005)."}, "notes": ["The bands, and so the gap, were made self-consistent with spin–orbit coupling, with no atom moved.", "The crystal has an inversion, which with time reversal keeps every level twofold, so no band's spins are split.", "Coordinates of k are in the reciprocal axes of the conventional cell.", "The remaining notes are on the crystal's structure and ground state.", "The gap of a halide in r²SCAN+rVV10 is typically 25 to 35% too narrow, by our tests."], "caution": "The crystal's structure or ground state is in some doubt; see the notes after the results.", "structure": {"cell": {"a": 9.143, "b": 5.706, "c": 4.884, "beta": 90.27}, "sites": [["Ti", "4e", 0, 0.1808, 0.25], ["F", "8f", 0.1083, 0.1017, 0.5669], ["F", "8f", 0.1248, 0.3734, 0.1039]], "relaxed_in": "r²SCAN+rVV10", "starting_structure": "a calculated one from the Open Quantum Materials Database"}, "values": {"r²SCAN_gap_without_the_coupling_eV": 5.61, "r²SCAN_gap_with_the_coupling_eV": 5.61, "valence_top_at": "Γ", "conduction_bottom_at": "near k = (0.83, 0.28, 0.25)", "valence_spin_splitting_meV": 0, "valence_spin_splitting_coefficient_α_eV_Å": 0, "conduction_spin_splitting_meV": 0, "conduction_spin_splitting_coefficient_α_eV_Å": 0}, "ground_state": {"method": "r²SCAN+rVV10", "program": "dft", "energy_above_hull_meV_per_atom": 28, "magnetic_order": "none"}, "notes_on_the_results": {"notes": ["Without the coupling, neither edge is a threefold level that lies clear of the other bands, so no split-off energy is given.", "The remaining notes are on the crystal's structure and ground state.", "The crystal lies 28 meV per atom above another structure of this formula, one from our own calculations in space group P-42_1m.", "Another structure of this formula, one from the Materials Project in space group Pnma, lies 19 meV per atom below the crystal."]}, "run_times": {"this_property": ["r²SCAN single point, 2 runs (10 atoms): 4 s (72 k-points) and 7 s (300 k-points) on 4 vCPUs (Intel Xeon).", "r²SCAN single point with band energies, 2 runs (10 atoms, 72 k-points): 5 s (bands at 36 k-points) and 7 s (bands at 118 k-points) on 4 vCPUs (Intel Xeon).", "r²SCAN+SOC single point with band energies (10 atoms, 72 k-points, with a search for the band edges over many further k-points): 7 s on 16 vCPUs (Intel Xeon).", "Together these used 3.4 vCPU-minutes."]}}